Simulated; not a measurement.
{"formula": "Mg3ReH7", "space_group": "P6_3/mmc", "property": "orbital make-up of the electronic states", "method": {"name": "r²SCAN, with Löwdin's projections of the states", "program": "our DFT code", "known_error": "In our tests on 61 crystals, our DFT code and VASP agreed within 0.05 eV on a centre and 1 point on a share nine times in ten, but another choice of orbitals often changes a share by 10 to 60% of itself, and typically moves a centre by 0.1 eV, or by 0.3 for an early metal's d and 0.7 for a metal's p."}, "notes": ["Our DFT code projects the states on free atoms' orbitals, made orthogonal by Löwdin's method, and our own script averages over energy, so counts and shares are approximate.", "A shell's centre is the mean energy of the middle 80% of its filled states, over all its element's atoms, and its marks are the means around their 10% and 90% points. Its count includes its share of the bonds, so a formally empty shell has one too.", "Energies are from the valence-band top, and states are counted down to −12 eV. A shell may have gaps between its marks, so its centre is a mean and needn't be a level. Weight in a distant band can pull a mark far out, and the centre too.", "The shares of the highest filled and the lowest empty state are means over any states that are degenerate with them. Those within 0.3 eV can differ, since a flatter band nearby can outweigh that state.", "These states are calculated without spin–orbit coupling, which would split Re 5d.", "The remaining notes are on the crystal's structure and ground state.", "The gap in r²SCAN is typically 20 to 30% too narrow, by our tests."], "caution": "Some of these results are doubtful; see the notes after them.", "values": {"filled_shells": {"Re 5d": {"electrons_per_atom": 7.1, "centre_eV": -1.51, "lower_mark_eV": -5.0, "upper_mark_eV": -0.1}, "H 1s": {"electrons_per_atom": 1.4, "centre_eV": -4.06, "lower_mark_eV": -6.8, "upper_mark_eV": -2.1}}, "shares_within_0.3_eV_of_the_valence_band_top_percent": {"Re 5d": 88, "H 1s": 6, "the rest": 6}, "shares_within_0.3_eV_of_the_conduction_band_bottom_percent": {"Re 5d": 23, "H 1s": 19, "the rest": 59}, "shares_of_the_highest_filled_state_percent": {"Re 5d": 95, "the rest": 4}, "shares_of_the_lowest_empty_state_percent": {"Re 5d": 28, "H 1s": 19, "the rest": 53}}, "structure": {"cell": {"a": 4.822, "c": 10.553}, "sites": [["Mg", "2b", 0, 0, 0.25], ["Mg", "4f", "1/3", "2/3", 0.0686], ["Re", "2a", 0, 0, 0], ["H", "2c", "1/3", "2/3", 0.25], ["H", "12k", 0.1685, 0.337, 0.5981]], "relaxed_in": "r²SCAN", "starting_structure": "a calculated one from the Materials Project"}, "ground_state": {"method": "r²SCAN", "program": "our DFT code", "energy_above_hull_meV_per_atom": 0, "magnetic_order": "none"}, "notes_on_the_results": {"notes": ["The rest of the states lies in shells that aren't named, such as most elements' outer s, or in no orbital, as between the atoms. At the conduction-band bottom it is so large that the named shells are a poor description. Most metals' empty p shells aren't projected on, so their neighbours' counts and shares take in part of that weight."]}, "run_times": {"this_property": ["Our DFT code, r²SCAN single point with density of states (22 atoms, 108 k-points, 1,014-point k-mesh for the density of states): 9 s on 16 vCPUs (AMD EPYC)."]}}